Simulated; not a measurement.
{"formula": "Zr2Ni9Al", "space_group": "P4/mmm", "property": "magnetic ground state among collinear orders", "method": {"name": "r²SCAN", "program": "dft", "known_error": "On metals of V to Ni other than oxides and halides in our tests, it told rightly whether a magnet has a net moment or is an antiferromagnet in 82 of 96, made strong magnets' net moments 14% too large on average, and gave moments to 13 of 22 that have no magnetic order. Its competing phases and elements may have used any of our builds. Put on one zero, their energies agreed within 0.13 meV per atom in nine of ten, but about one magnetic run in fifty ended in another state."}, "notes": ["The moments are spins alone, and a site's is that within a sphere whose radius is about 0.4 of its atom's shortest bond.", "A label such as Ni1 counts that element's sites, in the structure's order.", "Moments that are too large can reverse the polarisation's sign, as they do in iron.", "In our tests r²SCAN made most magnetic metals' net moments too large, a few by over half. A weak moment can be several times too large, and even a large one may not be real."], "caution": "Some of these results are doubtful; see the notes after them.", "values": {"magnetic_order": "ferromagnetic", "kind_of_order_is_decided_in_this_method": false, "net_moment_μB_per_formula_unit": 0.45, "magnetisation_T": 0.036, "site_moments_μB": {"Ni1": 0.25, "Ni4": 0.08}, "spin_polarisation_at_fermi_level_percent": -76, "list_of_orders": [{"order": "parallel spins", "energy_meV_per_magnetic_atom": 0}, {"order": "spins opposed in none of the Ni1–Ni1 pairs at 3.68 Å and all at 10.82 Å", "energy_meV_per_magnetic_atom": 0.5}, {"order": "spins opposed in half of the Ni1–Ni1 pairs at 3.68 Å and none at 10.82 Å", "energy_meV_per_magnetic_atom": 12.6}, {"order": "spins opposed in half of the Ni1–Ni1 pairs at 3.68 Å and all at 10.82 Å", "energy_meV_per_magnetic_atom": 12.6}]}, "structure": {"cell": {"a": 3.676, "c": 10.817}, "sites": [["Zr", "2g", 0, 0, 0.3251], ["Ni", "1c", 0.5, 0.5, 0], ["Ni", "2e", 0, 0.5, 0.5], ["Ni", "2h", 0.5, 0.5, 0.3271], ["Ni", "4i", 0, 0.5, 0.1532], ["Al", "1a", 0, 0, 0]], "relaxed_in": "r²SCAN", "starting_structure": "a calculated one from the Alexandria database"}, "ground_state": {"method": "r²SCAN", "program": "dft", "energy_above_hull_meV_per_atom": 17}, "notes_on_the_results": {"notes": ["By their coarse meshes of k-points, the list's energies can be several meV off.", "The polarisation is averaged over about 0.1 eV, and is negative since it favours the minority spin.", "The magnetic order is undecided, since the lowest states are too close to rank with confidence. One of them has opposed spins and no net moment, and the values are for another. DFT often gives a metal weak moments that the real one lacks, so this one's may not be real.", "This is the lowest state found from eight collinear starts. The list's distances and energies, per magnetic atom, are from rougher runs with fewer k-points, on the structure relaxed from parallel spins. With the full k-points, and relaxed only where that promised a gain, the best other state lies 0.4 meV per magnetic atom higher. The list leaves out the state without moments, which lies at +19.1. The atoms that count as magnetic here are 1/9 of the Ni."]}}